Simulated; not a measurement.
{"property": "adsorption energy beyond DFT", "adsorbate": "AcOH", "adsorbate_name": "acetic acid", "adsorbate_formula": "C2H4O2", "surface": "bare monoclinic ZrO₂(-111)", "series": ["Adsorption of the carboxylic acids, RCOOH, on bare monoclinic ZrO₂(-111), changing the group R", "Adsorption of AcOH on bare oxides, changing the oxide", "Adsorption of AcOH on monoclinic ZrO₂(-111), changing how the surface is ended"], "definition": "The energy of the slab with one adsorbate, less those of the relaxed clean slab and the free adsorbate, so that a negative one means binding. It has no zero-point, thermal or spin–orbit term.", "slab": "The slab was cut from the bulk crystal, with 3 trilayers, of which the lowest is held. Its back is bare and relaxed. Its cell has 72 O and 36 Zr, and one adsorbate on one side, which is 0.75 per nm².", "structures": "A value beyond DFT is from single points on r²SCAN+rVV10's lattice and structures, and not at its own minimum. The structure with the adsorbate is the lowest found in which it stays whole, from poses that learned potentials proposed. 2 of its O are each bonded to 1 Zr of the surface; 1 of its C is bonded to 1 O of the surface.", "methods": {"RPA": "Exact exchange and the RPA's correlation on PBEsol's orbitals, with PAW, cutoffs of 570 eV for the orbitals and 200 eV for the response, and the DFT code's own corrections for that cutoff and for the mesh. It takes the whole slab, without spin, in a cell 22 Å high, with the Γ point, and the free adsorbate in a box. rSE adds renormalised single excitations.", "the functionals": "Plane-wave PAW DFT, with a dipole correction and Gaussian smearing of 0.01 eV, extrapolated to none. r²SCAN+rVV10 relaxed the slabs at a cutoff of 570 eV with the Γ point. rev-vdW-DF2, RPBE-D3, HSE06-D3 and ωB97M-V are self-consistent single points on those structures, at 510 eV (570 for ωB97M-V). D3 is the dftd3 library's, with zero damping for RPBE and Becke–Johnson damping for HSE06. The free adsorbate is in a box, at Γ. The DFT code's cutoffs are the middle of a smooth edge, and its single points have its search for lower electronic states. The slab's runs have no spin, and that with the adsorbate was tested for a magnetic state."}, "known_errors": {"beyond DFT": "This sort of face and adsorbate is unchecked against measurements. Against 13 measured energies of small molecules on bare TiO₂, RPA+rSE erred by 0.23 eV (29%) on average, nearly all by binding too strongly, which missed our marks; RPA erred by 0.06 eV (8%) on average, which met our marks; r²SCAN+rVV10 erred by 0.14 eV (18%) in the same cases. rSE can overshoot in bonds to a metal with an empty d shell. In 76 adsorptions on covalent faces, mostly weak ones (with a median of 0.4 eV), correcting a cluster to CCSD(T) moved RPA+rSE by 0.03 eV (6%) on average, and the RPA alone lay 0.09 eV (17%) from the result. In tests of convergence alone, a finer mesh or a higher response cutoff moved the RPA by 0.01 eV (1%) on average.", "the functionals": "Against 25 measured energies of small molecules on bare MgO, TiO₂ and ZnO, r²SCAN+rVV10 passed our check. It missed them by 0.12 eV on average (20% of their mean), always binding too strongly, and changes between like cases by 0.08 eV (23%). The other methods' errors in the energies were 9% in rev-vdW-DF2, 17% in RPBE-D3, 24% in HSE06-D3 and 19% in ωB97M-V. In 76 adsorptions of molecules on silicon and, less often, its oxide and nitride, mostly weak ones, the mean differences from our values corrected to CCSD(T) were 8% (0.05 eV) for r²SCAN+rVV10, 10% for rev-vdW-DF2, 12% for ωB97M-V, 15% for RPBE-D3 and 17% for HSE06-D3. In 70 random cases, two searches that were at least as thorough as this one differed by over 0.05 eV in five (by up to 1.2 eV, or about 50%), and in a sixth only one of them found a minimum with the molecule whole. So a lower structure is missed in a few per cent or more. In 25 cases, 1.3 to 2 times the area moved the energy by 0.02 eV on average (1%), and 0.19 at most. In 27 cases on nine crystalline faces, a slab half as thick again moved it by 0.01 eV on average (1%) and 0.08 at most, but on rutile TiO₂(110) the thickness moved it by up to 0.3 eV (12%)."}, "notes": ["In r²SCAN+rVV10 the search also met a lower product of a reaction, so the whole adsorbate is at best metastable."], "adsorption_energy_eV": {"RPA+rSE": -1.45, "RPA": -1.44, "r²SCAN+rVV10": -1.61, "rev-vdW-DF2": -1.3, "RPBE-D3": -0.91, "HSE06-D3": -1.69, "ωB97M-V": -1.69}, "agreement": "All the methods agree on the sign.", "parts_of_RPA+rSE_eV": {"without_correlation": -0.76, "RPA_correlation": -0.68, "single_excitations": -0.01}, "structure": {"about": "In Å, from the slab's nearest atom, with z along the outward normal.", "cell_ang": [[11.97, 0.0, 0.0], [-4.981, 11.115, 0.0], [0.0, 0.0, 30.0]], "adsorbate": ["C -0.15 -0.61 2.34", "C -0.56 0.36 1.26", "O -1.87 0.57 1.13", "O 0.09 1.68 1.53", "H 0.94 -0.67 2.39", "H -0.59 -1.59 2.12", "H -0.54 -0.28 3.31", "H -0.62 2.28 1.79"], "nearest_atoms_of_the_slab": ["O 0.00 0.00 0.00", "Zr -2.17 0.55 -0.94", "Zr 1.10 2.14 -0.46", "O -0.10 4.03 -0.08", "O 2.66 1.22 0.37", "O -0.78 -3.52 -0.07", "O -4.09 0.01 -0.77", "O -3.29 2.38 -0.89", "Zr 0.47 -2.04 -0.81", "O -0.84 2.06 -1.66", "O -1.59 -1.42 -1.54", "O 2.47 -1.39 -0.69", "Zr -1.99 4.01 -1.08", "O -3.75 -2.49 0.36", "O 2.34 3.76 -0.59", "O -3.08 4.81 0.37"]}, "run_times": ["the RPA on PBEsol's orbitals, in the DFT code (116 atoms): 62 s on one H200.", "the RPA on PBEsol's orbitals, in the DFT code (108 atoms): 62 s on one H100.", "the RPA on PBEsol's orbitals, for the free adsorbate, in the DFT code (8 atoms): 24 s on one H100."]}